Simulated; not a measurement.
{"formula": "Y2RuIrZn", "space_group": "Imm2", "property": "orbital make-up of the electronic states", "method": {"name": "r²SCAN, with Löwdin's projections of the states", "program": "our DFT code", "known_error": "In our tests on 61 crystals, our DFT code and VASP agreed within 0.05 eV on a centre and 1 point on a share nine times in ten, but another choice of orbitals often changes a share by 10 to 60% of itself, and typically moves a centre by 0.1 eV, or by 0.3 for an early metal's d and 0.7 for a metal's p."}, "notes": ["Our DFT code projects the states on free atoms' orbitals, made orthogonal by Löwdin's method, and our own script averages over energy, so counts and shares are approximate.", "A shell's centre is the mean energy of the middle 80% of its filled states, over all its element's atoms, and its marks are the means around their 10% and 90% points. Its count includes its share of the bonds, so a formally empty shell has one too.", "In our tests against measurement (in arXiv:1505.05245 and arXiv:2007.11150), r²SCAN put the d states of Zn and Cd 1.6 to 3.2 eV too high.", "Energies are from the Fermi level, and states are counted down to −12 eV, or −17 for Y 4d and Zn 3d. A shell may have gaps between its marks, so its centre is a mean and needn't be a level. Weight in a distant band can pull a mark far out, and the centre too.", "Densities of states are of both spins, and are converged to about 5%, except beside narrow peaks and in dips. Those at the Fermi level are averaged over about 0.1 eV, so beside a steep edge they take in its tail.", "The rest of the states lies in shells that aren't named, such as most elements' outer s, or in no orbital, as between the atoms. Most metals' empty p shells aren't projected on, so their neighbours' counts and shares take in part of that weight.", "The d shell of Y is wide enough to take in part of the neighbours' states, so its weight in the filled states and at the Fermi level can be too high.", "These states are calculated without spin–orbit coupling, which would split Ir 5d."], "structure": {"cell": {"a": 4.192, "b": 8.268, "c": 5.744}, "sites": [["Y", "4d", 0, 0.2921, 0], ["Ru", "2a", 0, 0, 0.2771], ["Ir", "2a", 0, 0, 0.7218], ["Zn", "2b", 0, 0.5, 0.5046]], "relaxed_in": "r²SCAN", "starting_structure": "a calculated one from the Open Quantum Materials Database"}, "values": {"filled_shells": {"Y 4d": {"electrons_per_atom": 2.1, "centre_eV": -2.39, "lower_mark_eV": -4.6, "upper_mark_eV": -0.6}, "Ru 4d": {"electrons_per_atom": 7.6, "centre_eV": -1.86, "lower_mark_eV": -3.6, "upper_mark_eV": -0.6}, "Ir 5d": {"electrons_per_atom": 8.2, "centre_eV": -2.62, "lower_mark_eV": -3.8, "upper_mark_eV": -1.0}, "Zn 3d": {"electrons_per_atom": 9.9, "centre_eV": -7.1, "lower_mark_eV": -7.2, "upper_mark_eV": -7.0}}, "states_at_the_fermi_level_per_eV_per_atom": 0.59, "mean_states_per_eV_per_atom_in_ranges_from_the_fermi_level": {"−1.5 to 0 eV": 0.85, "−0.3 to 0 eV": 0.61, "0 to 0.3 eV": 0.45, "0 to 1.5 eV": 0.68}, "shares_at_the_fermi_level_percent": {"Ru 4d": 32, "Y 4d": 27, "Ir 5d": 18, "Zn 3d": 1, "the rest": 22}, "states_at_the_fermi_level_per_eV_per_atom_of_its_element": {"Y 4d": 0.39, "Ru 4d": 0.94, "Ir 5d": 0.54, "Zn 3d": 0.028}}, "ground_state": {"method": "r²SCAN", "program": "our DFT code", "energy_above_hull_meV_per_atom": 4, "magnetic_order": "none"}, "notes_on_the_results": {"notes": ["Within 1.5 eV of the Fermi level the density of states, per eV and atom and averaged over about 0.1 eV, is highest (1.25) at −1.30 eV. Within 1.5 eV of the Fermi level it is lowest (0.40) at +0.20 eV."]}, "run_times": {"this_property": ["Our DFT code, r²SCAN single point with density of states (5 atoms, 11×11×11 k-mesh, 19×19×19 k-mesh for the density of states): 42 s on 16 vCPUs (AMD EPYC)."]}}